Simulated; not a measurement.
{"formula": "MgAlO(PO4)", "space_group": "P2_1/c", "property": "dielectric response", "method": {"name": "r²SCAN perturbation theory, at 0 K", "program": "dft", "known_error": "In our tests against measurements, in r²SCAN, electronic permittivities of main-group and closed-shell compounds were typically 4% too high (65 crystals), and static ones under 20 were 4% off (85, mostly measured at room temperature)."}, "notes": ["The indices and the reflectance, at normal incidence, hold well below the gap and above the vibrations, and the polarisability is by Clausius and Mossotti's relation. A single permittivity is a mean over directions, and the single index and the reflectance follow from the mean electronic permittivity. The principal indices are listed lowest first, and the birefringence is their spread.", "Tensors have x along a and y in the plane of a and b, and a Born tensor is that of the atom at its site's listed position, with a row for each direction of the field. An element's sites are numbered in the structure's order.", "The listed frequencies are harmonic, at Γ and transverse, with each degenerate set given once. Stability away from Γ wasn't calculated.", "The remaining notes are on the crystal's structure and ground state.", "The gap in r²SCAN is typically 20 to 30% too narrow, by our tests."], "values": {"static_permittivity": 5.18, "electronic_permittivity": 2.4, "ionic_permittivity": 2.79, "refractive_index": 1.55, "principal_refractive_indices": [1.534, 1.553, 1.557], "birefringence": 0.024, "reflectance_below_the_gap": 0.046, "electronic_polarisability_Å3_per_formula_unit": 7.52, "static_permittivity_tensor": [[5.67, 0, -0.28], [0, 5.17, 0], [-0.28, 0, 4.71]], "electronic_permittivity_tensor": [[2.42, 0, 0.01], [0, 2.41, 0], [0.01, 0, 2.35]], "born_charges_e": [{"site": "Mg", "mean": 2.1, "tensor": [[1.93, -0.11, 0.07], [-0.05, 2.17, -0.16], [0.06, -0.02, 2.21]]}, {"site": "Al", "mean": 2.7, "tensor": [[2.97, 0.04, 0.09], [-0.14, 2.67, -0.02], [0.04, 0.29, 2.47]]}, {"site": "P", "mean": 3.4, "tensor": [[3.56, 0.1, 0.01], [-0.1, 3.53, -0.11], [0.09, 0.18, 3.1]]}, {"site": "O1", "mean": -1.62, "tensor": [[-1.71, 0.41, 0.38], [0.44, -1.66, -0.23], [0.39, -0.26, -1.5]]}, {"site": "O2", "mean": -1.62, "tensor": [[-1.24, -0.21, -0.47], [-0.14, -1.56, -0.23], [-0.45, -0.24, -2.05]]}, {"site": "O3", "mean": -1.73, "tensor": [[-1.65, -0.19, -0.02], [-0.2, -1.56, 0.44], [0.03, 0.38, -1.97]]}, {"site": "O4", "mean": -1.6, "tensor": [[-1.27, -0.36, -0.1], [-0.38, -2.28, -0.42], [-0.11, -0.41, -1.25]]}, {"site": "O5", "mean": -1.63, "tensor": [[-2.58, -0.51, 0.03], [-0.51, -1.31, 0.11], [-0.06, 0.09, -1.01]]}], "infrared_active_frequencies_cm-1": [102, 149, 155, 171, 178, 191, 217, 240, 248, 258, 283, 290, 321, 327, 333, 345, 354, 377, 392, 400, 444, 454, 481, 492, 496, 501, 512, 566, 587, 629, 636, 665, 684, 696, 737, 867, 891, 1006, 1018, 1041, 1052, 1069, 1107, 1119, 1181], "permittivity_that_each_adds": [0.15, 0.02, 0.0, 0.0, 0.01, 0.12, 0.08, 0.0, 0.09, 0.01, 0.07, 0.16, 0.24, 0.27, 0.02, 0.11, 0.0, 0.18, 0.02, 0.05, 0.02, 0.02, 0.1, 0.02, 0.07, 0.08, 0.02, 0.06, 0.04, 0.09, 0.06, 0.05, 0.0, 0.01, 0.06, 0.09, 0.06, 0.0, 0.03, 0.08, 0.03, 0.03, 0.11, 0.05, 0.01], "other_optical_frequencies_cm-1": [85, 124, 129, 131, 145, 162, 179, 180, 195, 227, 228, 251, 252, 260, 285, 299, 324, 335, 348, 368, 368, 398, 401, 437, 437, 466, 505, 507, 520, 539, 561, 573, 589, 619, 684, 690, 751, 755, 867, 909, 1023, 1025, 1066, 1074, 1079, 1079, 1120, 1147], "highest_polar_longitudinal_frequency_cm-1": 1221}, "structure": {"cell": {"a": 7.111, "b": 10.342, "c": 5.454, "beta": 98.51}, "sites": [["Mg", "4e", 0.0154, 0.1421, 0.1162], ["Al", "4e", 0.36, 0.1747, 0.5573], ["P", "4e", 0.2188, 0.5983, 0.9327], ["O", "4e", 0.0857, 0.6846, 0.0599], ["O", "4e", 0.1107, 0.5457, 0.688], ["O", "4e", 0.2688, 0.2191, 0.2554], ["O", "4e", 0.2853, 0.015, 0.6069], ["O", "4e", 0.3914, 0.6768, 0.8819]], "relaxed_in": "r²SCAN", "starting_structure": "a calculated one from the Materials Project"}, "ground_state": {"method": "r²SCAN", "program": "dft", "energy_above_hull_meV_per_atom": 0, "magnetic_order": "none"}, "notes_on_the_results": {"notes": ["Of the 2.79 that the ions add to the mean permittivity, 0.27 comes from the vibration at 327 cm⁻¹ (kinetic energy 43% Mg, 36% O and 11% P) and 0.24 from that at 321 cm⁻¹ (67% O and 29% Mg). The lowest vibration that adds 0.1 or more is at 102 cm⁻¹ (64% O, 19% Al and 12% Mg), and adds 0.15. The polar vibrations' mean frequency, weighted by what each adds and taken over inverse squares, is 281 cm⁻¹.", "The lowest optical vibration's kinetic energy is 57% O and 28% Al, and the highest one's 64% O and 35% P.", "The structure's symmetry forbids piezoelectricity."]}, "run_times": {"this_property": ["r²SCAN DFPT Γ-point phonons, permittivity and Born charges with their ground state (32 atoms, 36 k-points, further k-points of its own for the field's response): 1.7 min on 16 vCPUs (AMD EPYC)."]}}